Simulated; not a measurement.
{"formula": "CrPt2Cu", "space_group": "Pmmm", "property": "magnetocrystalline anisotropy and orbital moments", "method": {"name": "r²SCAN with spin–orbit coupling, in the projected form, by second variation, summed by tetrahedra", "program": "dft", "known_error": "On 20 ferromagnetic metals in our tests, given their measured structures and orders, it had the measured easy direction for 16 and the anisotropy constant within a factor of two for 10, but another order can reverse its sign. r²SCAN has no unique form for spins that can tilt. On 60 random magnets with small cells, in the DFT code but with smearing, older PAW data and coarser k-meshes, the spin–orbit part in its multicollinear form, which we trust less, differed from the projected form's by a median of 21%, and had the other sign for 6. In the projected form, second variation came within 10% of self-consistent runs for 56 of the 58 of those that had both."}, "notes": ["With so heavy an element, second variation can be a third off a self-consistent result.", "The anisotropy is for 0 K, and includes the dipolar energy. We haven't tested the orbital moments against measurements.", "The remaining notes are on the crystal's structure and ground state.", "r²SCAN puts the magnetic metals Cr, Fe and Co too low in energy beside many of their compounds, so one that has been made can seem unstable, most of all where that element is among its competing phases.", "r²SCAN can give a metal moments that are too large, or that the real one lacks, and can choose the wrong order."], "values": {"anisotropy_constant_MJ_per_m3": 2.62, "anisotropy_energy_meV_per_magnetic_atom": 0.91, "easy_axis": "c", "hard_axis": "a", "direction_is_clear_of_the_k_point_error": true, "orbital_moments_μB": {"spins along c": {"Cr": 0.1}, "spins along b": {"Cr": 0.029}}}, "structure": {"cell": {"a": 2.769, "b": 3.639, "c": 5.514}, "sites": [["Cr", "1a", 0, 0, 0], ["Pt", "2t", 0.5, 0.5, 0.2521], ["Cu", "1c", 0, 0, 0.5]], "relaxed_in": "r²SCAN", "starting_structure": "a calculated one from the Alexandria database"}, "ground_state": {"method": "r²SCAN", "program": "dft", "energy_above_hull_meV_per_atom": 2, "magnetic_order": "antiferromagnetic"}, "notes_on_the_results": {"notes": ["In the calculated order, spins are opposed in all of the Cr–Cr pairs at 2.77 Å and in half at 3.64 Å. The real crystal's pattern can be another.", "Spin–orbit coupling is added to the collinear state by second variation. In r²SCAN the spin moments within atomic spheres are Cr ±2.93 μB.", "The easiest direction is c. Spins along b cost 0.91 meV per magnetic atom more, and along a, the hardest, 1.33. The barrier between the first two is K = 2.62 MJ/m³, to within about 0.14 from the k-points and how they are summed.", "In meV per magnetic atom, the energy along b less that along c is made of +0.84 from spin–orbit coupling in second variation with smearing, +0.06 from removing the smearing and +0.00 from the dipolar fields between the atoms (without a sample's shape). Half the change in each element's spin–orbit energy is Cr −0.36, Pt +0.86, Cu +0.02. That splits what two elements cause together equally between them, and would add up to the first part if second order were exact. Here the shares add up to +0.53, which is far from it, so they are at best a rough guide to which element causes the anisotropy.", "Orbital moments are means over a site's atoms, projected on orthogonalised (Löwdin) atomic orbitals, in second variation, and positive where parallel to the atom's spin.", "The dipolar part is summed over the spin density of the run without spin–orbit coupling. It leaves out each atom's field on itself, taking an atom to be all the points that lie nearest to it.", "In its projected form, r²SCAN sees the spin density only along the direction that is being tested, so a tilt of the spins away from that direction has no exchange field.", "The finest k-mesh has 1,536 points. The directions' energies are summed on it by tetrahedra, which have no smearing but converge more slowly with the k-mesh. The density, the spin and orbital moments and the elements' shares have a Gaussian smearing of 0.1 eV. The PAW data and the cutoff, of 627 eV, are the defaults of the DFT code."]}, "run_times": {"this_property": ["r²SCAN single point (16 atoms, 192 k-points, spin-polarised): 54 s on 8 vCPUs (Intel Xeon).", "NumPy and SciPy, dipolar sum over the spin density: 8 s on 8 vCPUs (Intel Xeon).", "r²SCAN single point with force-theorem magnetic anisotropy, continued from the converged state (16 atoms, 192 k-points, 1,536-point k-mesh for the non-self-consistent bands, spin-polarised): 5.6 min on 8 vCPUs (Intel Xeon).", "Together these used 53 vCPU-minutes."]}}